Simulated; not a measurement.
{"formula": "CaWO4", "space_group": "I4_1/a", "property": "relaxed structure and ground state", "method": {"name": "PBEsol", "program": "dft", "in_general": "The crystal is relaxed with density functional theory in a plane-wave PAW code, using PBEsol, a GGA functional, with spin. DFT starts from a learned potential's guess (PET-MAD or PET-OMat) where that lies near the starting structure, and from the starting structure too where the guess goes far. A few collinear magnetic orders are tried wherever a moment survives, and the relaxation keeps the starting symmetry unless such an order lowers it. All this is at 0 K, for perfectly ordered crystals, without zero-point energy, spin–orbit coupling, a Hubbard U or long-range dispersion forces."}, "values": {"volume_Å3_per_atom": 12.79, "density_g_per_cm3": 6.23, "formation_energy_eV_per_atom": -2.7, "band_gap_eV": 4.09, "least_direct_gap_eV": 4.09, "magnetic_order": "none"}, "structure": {"origin_choice": 2, "cell": {"a": 5.223, "c": 11.254}, "sites": [["Ca", "4a", 0, 0.25, 0.125], ["W", "4b", 0, 0.25, 0.625], ["O", "16f", 0.1559, 0.0084, 0.712]], "relaxed_in": "PBEsol", "starting_structure": "a measured one from the Crystallography Open Database", "before_relaxation": {"space_group": "I4_1/a", "origin_choice": 2, "cell": {"a": 5.243, "c": 11.374}, "sites": [["Ca", "4a", 0, 0.25, 0.125], ["W", "4b", 0, 0.25, 0.625], ["O", "16f", 0.1488, 0.0038, 0.7159]]}}, "measured": ["Measured at an unlisted temperature: a = 5.243 Å and c = 11.374 Å (Hazen et al., Journal of Physics and Chemistry of Solids, 1985; COD 9009627). The relaxed volume is 1.8% smaller. In the measured cell, the relaxed fractional coordinates put every atom within 0.07 Å of its measured place."], "notes_on_the_results": {"notes": ["Relaxed CaWO₄: space group I4_1/a, 12 atoms in the primitive cell, 12.79 Å³ per atom, 6.23 g/cm³", "Neighbours: Ca has 8 O (4 at 2.42 and 4 at 2.45 Å) [CaO₈ triangular dodecahedron]. W has 4 O at 1.79 Å [WO₄ tetrahedron, angles 107 to 114°]. O has 1 W at 1.79 Å and 2 Ca at 2.42 and 2.45 Å. The shortest Ca–W distance is 3.69 Å, Ca–Ca 3.84 Å and W–W 3.84 Å.", "Formation energy: −2.700 eV per atom, from fcc Ca (space group Fm-3m), bcc W (space group Im-3m) and O₂ molecules.", "Magnetism: no moments survive from a start with parallel spins.", "Band gap (PBEsol): 4.09 eV, direct, at Γ."]}, "run_times": {"this_calculation": ["PBEsol single point, 2 runs (12 atoms): 9 s (75 k-points, spin-polarised) and 11 s (245 k-points) on 4 vCPUs (Intel Xeon).", "PBEsol relaxation (12 atoms, 75 k-points, 5 steps): 11 s on 4 vCPUs (Intel Xeon).", "PBEsol single point with band energies, 2 runs (12 atoms, 75 k-points): 6 s (bands at 3 k-points) and 19 s (bands at 80 k-points) on 4 vCPUs (Intel Xeon).", "Together these used 3.7 vCPU-minutes."]}}